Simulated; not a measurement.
{"formula": "Sr2AgBiO6", "space_group": "P2_1/c", "property": "band gap under pressure", "method": {"name": "r²SCAN, from cells of slightly less and more volume with the shape and atoms relaxed, at 0 K", "program": "dft", "known_error": "In our tests of r²SCAN on nine mostly stiff crystals without moments, the gap's dE/d ln V was on average 1.0 eV from the measured one and its dE/dP 7 meV per GPa, though a soft crystal's error per GPa can be many times that."}, "notes": ["The slopes leave out spin–orbit coupling, which can change them.", "The remaining notes are on the crystal's structure and ground state.", "In our tests on oxides and fluorides of Cu or Ag that is beyond divalent, the gap in r²SCAN was typically 45 to 65% narrower than HSE06's, which may itself be too wide."], "caution": "Some of these results are doubtful; see the notes after them.", "structure": {"cell": {"a": 5.346, "b": 5.633, "c": 11.174, "beta": 117.14}, "sites": [["Ag", "2a", 0, 0, 0], ["Sr", "4e", 0.2864, 0.0354, 0.7541], ["Bi", "2d", 0.5, 0, 0.5], ["O", "4e", 0.2113, 0.0169, 0.3025], ["O", "4e", 0.2755, 0.7334, 0.0696], ["O", "4e", 0.3344, 0.2161, 0.0719]], "relaxed_in": "r²SCAN", "starting_structure": "a calculated one from the Alexandria database"}, "values": {"gap_slope_with_pressure_meV_per_GPa": null, "gap_slope_with_log_volume_eV": null, "least_direct_gap_slope_with_log_volume_eV": null, "hydrostatic_bulk_modulus_GPa": 75.2}, "ground_state": {"method": "r²SCAN", "program": "dft", "energy_above_hull_meV_per_atom": 46, "band_gap_eV": 1.51, "band_gap_with_spin_orbit_eV": 1.52, "magnetic_order": "none"}, "notes_on_the_results": {"notes": ["With 2% less and more volume (steps of 0.02 in ln V), and the shape and atoms relaxed, the pressure changes by +1.43 and −1.57 GPa, which is a bulk modulus of 75.2 GPa. Each 1% of volume changes a by −0.23%, b by 0.09% and c by 0.70%, and the angles too.", "The r²SCAN gap changes by −19 meV when squeezed and by −38 meV when stretched. Those make no single slope. The squeezed side alone gives a dE/d ln V of 0.95 eV and the stretched side −1.90, and neither counts as a result.", "The least direct gap changes by −26 meV when squeezed and by +14 meV when stretched. Those make no single slope. The squeezed side alone gives a dE/d ln V of 1.29 eV and the stretched side 0.69, and neither counts as a result."]}, "run_times": {"this_property": ["r²SCAN relaxation in a fixed cell, 9 runs (20 atoms, 140 k-points): from 20 s (1 step) to 86 s (4 steps) on 16 vCPUs (Intel Xeon), summing to 6.5 min.", "r²SCAN single point with band energies, 3 runs (20 atoms, 36 k-points): from 10 s to 26 s (both of those: bands at 82 k-points) on 16 vCPUs (Intel Xeon), summing to 54 s.", "Together these used 2.0 vCPU-hours."]}}